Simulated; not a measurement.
{"formula": "C10H9Mo2N3O8", "space_group": "P-1", "property": "band gap", "method": {"name": "HSE06, without phonons or spin–orbit coupling, but for the values that name the coupling", "program": "dft", "known_error": "In our tests on 25 oxides of early transition metals to which it gave 2 to 4 eV, HSE06 missed the measured gap, mostly an edge of absorption, by 0.4 eV on average, and was usually too wide."}, "notes": ["HSE06's band edges were sought on its k-mesh, at points where the ground state's bands lie at or near their edges, and where its own levels pointed to a narrower gap. So a place that symmetry doesn't fix is usually taken from those bands, and is only rough.", "Coordinates of k are in the reciprocal axes of the conventional cell."], "caution": "The crystal's structure or ground state is in some doubt; see the notes after the results.", "structure": {"cell": {"a": 7.308, "b": 8.404, "c": 11.225, "alpha": 99.03, "beta": 93.69, "gamma": 98.53}, "sites": [["Mo", "2i", 0.0909, 0.3803, 0.3876], ["Mo", "2i", 0.4002, 0.5665, 0.6283], ["C", "2i", 0.124, 0.2748, 0.8324], ["C", "2i", 0.1396, 0.3065, 0.9567], ["C", "2i", 0.1595, 0.1239, 0.7751], ["C", "2i", 0.2114, 1.0108, 0.8427], ["C", "2i", 0.2247, 0.0475, 0.9687], ["C", "2i", 0.2714, 0.9408, 0.051], ["C", "2i", 0.3004, 0.7524, 0.412], ["C", "2i", 0.3195, 0.783, 0.0279], ["C", "2i", 0.3516, 0.7442, 0.1412], ["C", "2i", 0.3571, 0.9013, 0.3538], ["O", "2i", 0.0305, 0.199, 0.4352], ["O", "2i", 0.0717, 0.3313, 0.2331], ["O", "2i", 0.1321, 0.5246, 0.5824], ["O", "2i", 0.1817, 0.6388, 0.3551], ["O", "2i", 0.3561, 0.4121, 0.4326], ["O", "2i", 0.3785, 0.7586, 0.5165], ["O", "2i", 0.4091, 0.3873, 0.68], ["O", "2i", 0.424, 0.7079, 0.7564], ["N", "2i", 0.1883, 0.1944, 0.0202], ["N", "2i", 0.2724, 0.9935, 0.1701], ["N", "2i", 0.3212, 0.873, 0.2229], ["H", "2i", 0.081, 0.3631, 0.7808], ["H", "2i", 0.114, 0.4181, 1.0108], ["H", "2i", 0.1451, 0.095, 0.677], ["H", "2i", 0.1875, 0.2188, 0.1128], ["H", "2i", 0.2415, 0.8942, 0.7999], ["H", "2i", 0.2799, 0.9976, 0.3895], ["H", "2i", 0.333, 0.7115, 0.9412], ["H", "2i", 0.396, 0.6392, 0.171], ["H", "2i", 0.5044, 0.9468, 0.3792]], "relaxed_in": "r²SCAN+rVV10", "starting_structure": "a measured one from the Crystallography Open Database"}, "values": {"band_gap_eV": 3.51, "gap_type": "indirect", "valence_top_at": "zone-boundary point k = (0.5, −0.5, 0)", "conduction_bottom_at": "Γ", "least_direct_gap_eV": 3.62, "least_direct_gap_at": "near k = (0.43, 0.39, 0)", "band_gap_with_spin_orbit_eV": 3.51}, "ground_state": {"method": "r²SCAN+rVV10", "program": "dft", "energy_above_hull_meV_per_atom": 199, "band_gap_eV": 2.76, "magnetic_order": "none"}, "notes_on_the_results": {"notes": ["Spin–orbit coupling doesn't change the gap in r²SCAN on this structure, and so is taken not to change HSE06's.", "The remaining notes are on the crystal's structure and ground state.", "The crystal's relaxation moved far from the starting structure."]}, "run_times": {"this_property": ["HSE06 single point with band energies (64 atoms, 18 k-points, bands at 7 k-points): 50 s on 32 vCPUs (AMD EPYC).", "r²SCAN single point, 2 runs (64 atoms): 12 s (18 k-points) and 32 s (72 k-points) on 16 vCPUs (AMD EPYC).", "r²SCAN single point with band energies, 3 runs (64 atoms, 18 k-points): from 19 s (bands at 30 k-points) to 39 s (bands at 95 k-points) on 16 vCPUs (AMD EPYC), summing to 82 s.", "r²SCAN+SOC single point with band energies (64 atoms, 18 k-points, with a search for the band edges over many further k-points): 50 s on 16 vCPUs (AMD EPYC).", "Together these used 74 vCPU-minutes.", "Of these, the runs added for a study of the band edges with spin–orbit coupling (methods run: r²SCAN, r²SCAN+SOC) used 47 vCPU-minutes.", "A calculation may also rest on runs that weren't added for it."]}}